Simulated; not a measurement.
{"formula": "Ag2Au6In", "space_group": "C2/m", "property": "optical response and colour of a metal", "method": {"name": "r²SCAN", "program": "dft", "known_error": "In our tests on 21 metals, its reflectance near 633 nm missed the measured one by 4 percentage points in the median, but by 19 to 28 in copper, TiN and AuAl₂, and in an earlier test by 38 in VN."}, "notes": ["The spectrum is that of independent particles, without local fields or spin–orbit coupling. The free electrons' damping isn't calculated, but taken as 0.1 eV. The transitions between bands are smeared by 0.1 eV, and their lifetimes, which would smooth peaks and dips, are left out.", "A reflectance is a flat surface's at normal incidence, and the colour is that of its mirror reflection in daylight. They and ε are means over polarisations. The film is free-standing and has that mean ε, and the sunlight is AM1.5G. The sphere is far smaller than the wavelength, and a value for a range is a mean over photon energy.", "r²SCAN puts the filled d bands of Ag and Au too high, so any transitions from them begin too low, in a true metal by some tenths of an eV.", "The lowest plasmon is taken as the first energy at which ε₁ rises through zero with an ε₂ under 2, or under 5 if that zero is sharp."], "values": {"unscreened_plasma_energy_of_free_electrons_eV": 7.46, "least_unscreened_plasma_energy_over_polarisations_eV": 6.83, "polarisation_of_plasmon_and_onset": "in the direction in which the crystal conducts best", "lowest_plasmon_eV": null, "interband_onset_eV": null, "reflectance_percent": {"450 nm": 51, "550 nm": 74, "633 nm": 86, "650 nm": 88}, "permittivity_at_633_nm": {"ε1": -15, "ε2": 4.7}, "interband_ε2": {"0.5 eV": 118, "0.75 eV": 43, "1 eV": 20, "1.25 eV": 10, "1.5 eV": 6.1, "2 eV": 4.0, "3 eV": 7.1, "5 eV": 4.3}, "plasmonic_quality_−ε1/ε2_at_633_nm": 3.1, "colour_CIELAB": {"L*": 89, "a*": 4, "b*": 19, "C*": 20}, "sunlight_absorbed_by_an_opaque_piece_percent": 19, "daylight_through_a_10_nm_film_percent": 49, "width_of_hyperbolic_range_eV": 0.0, "absorption_of_a_small_sphere_in_water_um2_per_um3": {"400 to 700 nm": 29, "700 to 1350 nm": 1.2}, "mean_interband_ε2_from_800_to_2500_nm": 30}, "structure": {"cell": {"a": 9.14, "b": 4.199, "c": 8.751, "beta": 106.9}, "sites": [["Ag", "4i", 0.3255, 0, 0.7699], ["Au", "4i", 0.0042, 0, 0.3324], ["Au", "4i", 0.3368, 0, 0.1102], ["Au", "4i", 0.3363, 0, 0.4453], ["In", "2a", 0, 0, 0]], "relaxed_in": "r²SCAN", "starting_structure": "a calculated one from the Alexandria database"}, "ground_state": {"method": "r²SCAN", "program": "dft", "energy_above_hull_meV_per_atom": 19, "magnetic_order": "none"}, "notes_on_the_results": {"notes": ["The free electrons' plasma energy is 7.46 eV (8.0 at 10° from a, 7.6 along b and 6.8 nearly perpendicular to the ab plane). The plasmon is given for light polarised in the direction in which the crystal conducts best. That polarisation's ε₁ first rises through zero at 5.27 eV, but with an ε₂ of 4.3 that is too damped to count as a plasmon. With such a loss a zero counts only if its width is under a fifth of its energy, and this one's width is more than that energy. That polarisation has no plasmon up to 22 eV.", "Up to 8 eV, the mean ε₂ of the transitions between bands has a local peak of 7.2 at 3.1 eV. For light polarised in the direction in which the crystal conducts best, the ε₂ of the transitions between bands is already over 1 at 0.3 eV, the lowest energy that is looked at, so no onset is given.", "The absorption of a small sphere of it in water has no strong, clear peak between 0.5 and 5 eV, but rises to 80 μm² per μm³ by 5 eV. The sphere's plasmon needs ε₁ near −3.5 and a small ε₂.", "From 5.27 eV to 5.47 eV, ε₁ is negative for one polarisation and positive for another. But to count as hyperbolic it has to be larger in size than ε₂ in both, and no such range is 0.05 eV wide. Within that stretch it comes nearest at 5.40 eV, where ε is −0.09 + 4.0i at 37° from c and 0.09 + 4.3i at 20° from a."]}, "run_times": {"this_property": ["r²SCAN single point with independent-particle optics (9 atoms, 384 k-points, 192-point k-mesh for the optics, 132 bands, k·p interpolation between the k-points): 1.9 min on 4 vCPUs (AMD EPYC)."]}}